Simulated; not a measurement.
{"material": "amorphous Nb₆₇Ti₃₃ oxide", "family": "optical oxide films and glasses", "design": {"base": "Nb", "second": "Ti", "second_percent": 33, "third": null, "third_percent": 0, "fourth": null, "fourth_percent": 0}, "nominal_atomic_percent": {"Nb": 20.09, "O": 70.01, "Ti": 9.9}, "method": "One cell of this glass, which learned potentials quenched from the melt and DFT then relaxed. One cell's values scatter about the glass's. Springs kept the hot anions from pairing. So fast a quench leaves more disorder than a real glass has, and the composition may really crystallise or unmix. VASP then calculated the cells in r²SCAN+rVV10 at one k-point, without spin. A cell counts as relaxed if no force is over 0.15 eV/Å. A learned potential proposes how the ions follow a strain or a field, and directions in which it slides are pinned. That can leave one cell's modulus a fifth too high. The moduli are Voigt's averages, an upper bound. Neighbours are counted within 1.32 times the cation's usual distance to its three nearest anions, and their means are over the cations. The mean bond length averages each kind of bond's median. The formation energy is from the elements' crystals and molecules, whose runs had their own cutoff and k-meshes, with no correction. The electrons' responses are plain r²SCAN's. The spectrum is of independent electrons on a finer mesh, with the empty bands raised by HSE06's shift. Tauc's line is fitted where α is 30,000 to 200,000 per cm, and no gap is given where it ends well below the cells' lowest transitions. The index is at 633 nm, from ε∞ in a finite field, with that spectrum's dispersion.", "check_against_measurements": {"summary": "Against measurements on dense films and bulk glasses of oxides and oxynitrides, this method's mean error, and its root-mean-square error in a change, were: density 1% low and 5% (45 cases); Young's modulus 18% low and 21% (29 cases); index 1% high and 3% (34 cases); dielectric constant κ 3% low and 37% (76 cases); Tauc gap 13% low and 23% (31 cases, and 1 with no value). Over amorphous materials of all sorts, they were 1% high and 2% for 50 bond lengths, and 1% high and 13% for 53 coordination numbers. No formation energy or thermal conductivity was compared.", "properties": {"density": {"bar": "met", "least_change_taken_as_resolved": "12%"}, "Young's modulus": {"bar": "missed, with an error in a change of 21% (23% among films), against a bar of 11% and 64% for predicting no change", "least_change_taken_as_resolved": "26%"}, "refractive index": {"bar": "missed, with an error in a change of 4.1% among films, against a bar of 3.5% and 19% for predicting no change", "least_change_taken_as_resolved": "7%"}, "dielectric constant κ": {"bar": "missed, with an error in a change of 37% (45% among films), against a bar of 15% and 90% for predicting no change", "least_change_taken_as_resolved": "57%"}, "Tauc gap": {"bar": "missed, with an error in a change of 23%, against a bar of 9% and 39% for predicting no change", "least_change_taken_as_resolved": "26%"}, "mean bond length": {"bar": "missed, with an error in a change of 2.7% among films, against a bar of 2% and 22% for predicting no change", "least_change_taken_as_resolved": "4%"}, "mean coordination number": {"bar": "missed, with an error in a change of 13% (15% among films), against a bar of 10% and 69% for predicting no change", "least_change_taken_as_resolved": "17%"}}}, "atoms_in_the_cell": {"Nb": 20, "O": 70, "Ti": 10}, "density_g_per_cm3": 4.601, "youngs_modulus_gpa": 99.746, "mean_coordination": 5.7, "mean_bond_length_angstrom": 1.949, "formation_energy_ev_per_atom": -2.983, "bulk_modulus_gpa": 78.855, "shear_modulus_gpa": 38.686, "failures": [], "structure_from_the_learned_potential": {"cubic_cell_side_angstrom": 10.713, "positions_angstrom": {"Nb": [[6.367, 8.781, 5.117], [6.01, 0.533, 7.079], [0.806, 0.044, 7.704], [7.272, 5.407, 10.572], [8.863, 6.29, 6.132], [7.774, 8.118, 1.49], [7.129, 3.15, 5.67], [4.449, 0.47, 10.19], [2.665, 9.76, 4.849], [5.751, 10.29, 2.367], [10.458, 6.41, 3.527], [7.363, 2.316, 1.282], [2.447, 6.869, 1.184], [2.042, 2.687, 10.07], [6.47, 5.461, 3.567], [2.227, 2.355, 5.1], [10.08, 1.838, 3.865], [10.638, 9.588, 0.326], [0.091, 6.351, 9.14], [2.54, 5.046, 7.307]], "O": [[8.812, 2.234, 5.352], [1.262, 1.521, 3.469], [2.619, 2.507, 1.434], [6.76, 6.231, 1.842], [5.53, 7.036, 4.425], [9.716, 0.034, 3.985], [9.506, 7.973, 5.003], [5.3, 9.576, 6.498], [5.394, 5.126, 10.423], [6.207, 4.887, 5.789], [1.242, 8.452, 1.064], [0.528, 4.535, 7.554], [4.524, 5.092, 3.434], [6.043, 1.604, 5.478], [2.629, 3.233, 6.677], [9.852, 9.983, 7.275], [8.181, 4.236, 1.18], [4.451, 9.412, 9.612], [4.463, 4.736, 7.775], [9.287, 5.151, 9.886], [0.432, 3.324, 4.919], [5.57, 3.181, 1.645], [9.411, 7.413, 2.254], [4.172, 2.574, 9.915], [10.548, 5.841, 5.322], [7.175, 8.87, 3.272], [2.971, 5.062, 1.412], [3.474, 2.902, 3.87], [6.957, 3.61, 3.814], [6.59, 2.705, 7.658], [10.523, 8.005, 9.72], [2.381, 4.302, 9.307], [7.128, 7.353, 6.388], [0.1, 10.582, 9.496], [0.33, 3.082, 0.16], [2.847, 5.646, 5.61], [2.311, 9.936, 3.098], [1.764, 6.702, 8.167], [9.5, 6.774, 7.765], [6.099, 9.012, 1.054], [3.291, 8.059, 5.223], [4.515, 7.308, 7.68], [1.563, 6.747, 3.282], [10.411, 4.824, 2.601], [4.953, 9.817, 4.036], [8.167, 5.997, 4.192], [6.966, 0.968, 2.632], [2.242, 9.54, 7.947], [3.164, 7.257, 10.257], [7.696, 9.98, 5.647], [0.957, 9.705, 5.603], [9.123, 2.345, 2.429], [2.573, 0.614, 10.597], [7.71, 7.226, 10.49], [0.478, 0.324, 1.393], [0.679, 5.853, 0.291], [8.687, 4.386, 6.478], [1.519, 1.745, 8.594], [4.631, 0.848, 8.229], [9.459, 2.38, 8.137], [8.539, 1.57, 0.015], [3.745, 7.496, 2.379], [3.124, 0.734, 5.602], [6.891, 5.511, 8.505], [6.981, 3.287, 10.0], [8.813, 9.537, 0.801], [4.129, 0.222, 1.667], [6.106, 0.914, 0.216], [0.54, 1.446, 6.328], [7.407, 0.305, 8.281]], "Ti": [[9.649, 9.668, 5.482], [3.366, 8.222, 8.694], [5.836, 6.088, 7.231], [7.989, 1.923, 8.996], [10.146, 4.472, 0.769], [3.927, 3.679, 2.206], [2.18, 0.707, 1.873], [5.31, 3.778, 9.166], [10.295, 3.227, 6.718], [3.56, 6.671, 4.058]]}}, "structure_relaxed_by_dft": {"cubic_cell_side_angstrom": 10.765, "positions_angstrom": {"Nb": [[6.363, 8.796, 5.128], [6.068, 0.494, 7.083], [0.832, 0.072, 7.722], [7.284, 5.408, 10.646], [8.879, 6.375, 6.176], [7.813, 8.123, 1.501], [7.184, 3.191, 5.741], [4.487, 0.483, 10.219], [2.658, 9.819, 4.9], [5.765, 10.314, 2.395], [10.497, 6.373, 3.54], [7.394, 2.321, 1.278], [2.443, 6.906, 1.204], [2.064, 2.694, 10.108], [6.502, 5.466, 3.601], [2.22, 2.377, 5.11], [10.112, 1.851, 3.885], [10.708, 9.628, 0.322], [0.092, 6.365, 9.194], [2.554, 5.087, 7.364]], "O": [[8.864, 2.263, 5.378], [1.25, 1.583, 3.463], [2.659, 2.53, 1.406], [6.802, 6.255, 1.865], [5.542, 7.052, 4.472], [9.761, 0.044, 4.022], [9.512, 8.028, 5.126], [5.298, 9.602, 6.525], [5.427, 5.126, 10.453], [6.23, 4.908, 5.824], [1.194, 8.461, 1.132], [0.531, 4.592, 7.602], [4.558, 5.125, 3.443], [6.109, 1.617, 5.532], [2.594, 3.284, 6.683], [9.89, 10.12, 7.309], [8.214, 4.248, 1.202], [4.467, 9.463, 9.642], [4.493, 4.734, 7.815], [9.338, 5.153, 9.949], [0.419, 3.358, 4.943], [5.607, 3.216, 1.655], [9.425, 7.411, 2.325], [4.199, 2.572, 9.919], [10.579, 5.889, 5.345], [7.182, 8.895, 3.306], [3.024, 5.097, 1.389], [3.475, 2.923, 3.872], [7.004, 3.63, 3.863], [6.642, 2.774, 7.712], [10.613, 8.025, 9.774], [2.399, 4.314, 9.336], [7.133, 7.384, 6.43], [0.154, 10.593, 9.521], [0.352, 3.081, 0.144], [2.886, 5.682, 5.653], [2.344, 10.035, 3.142], [1.777, 6.729, 8.202], [9.53, 6.772, 7.824], [6.172, 9.076, 1.048], [3.303, 8.112, 5.212], [4.507, 7.309, 7.731], [1.569, 6.69, 3.289], [10.46, 4.792, 2.603], [4.969, 9.863, 4.067], [8.192, 6.027, 4.23], [6.957, 0.96, 2.616], [2.268, 9.588, 7.935], [3.122, 7.356, 10.318], [7.686, 10.017, 5.703], [0.941, 9.756, 5.633], [9.132, 2.334, 2.448], [2.607, 0.634, 10.639], [7.806, 7.225, 10.568], [0.533, 0.314, 1.378], [0.688, 5.844, 0.279], [8.739, 4.43, 6.493], [1.535, 1.744, 8.621], [4.704, 0.84, 8.252], [9.519, 2.405, 8.154], [8.595, 1.597, 0.007], [3.74, 7.523, 2.402], [3.114, 0.751, 5.638], [6.923, 5.56, 8.549], [7.042, 3.325, 10.047], [8.902, 9.546, 0.849], [4.171, 0.222, 1.648], [6.145, 0.972, 0.157], [0.539, 1.471, 6.33], [7.469, 0.35, 8.304]], "Ti": [[9.65, 9.75, 5.542], [3.373, 8.283, 8.73], [5.85, 6.113, 7.284], [8.057, 1.954, 9.03], [10.192, 4.462, 0.758], [3.95, 3.718, 2.206], [2.215, 0.737, 1.882], [5.362, 3.754, 9.169], [10.357, 3.283, 6.735], [3.558, 6.681, 4.099]]}}, "run_times": ["melt and quench on the learned potential PET-MAD-S 1.6 (with VASP's single points, to correct its pressure), 6 runs (97 to 100 atoms): 3,934 to 12,431 s each on 4 vCPUs (AMD EPYC, Intel Xeon).", "r²SCAN+rVV10 relaxation in VASP, 6 runs (97 to 100 atoms): 605 to 1,493 s each on 16 vCPUs (AMD EPYC, Intel Xeon).", "r²SCAN response to a field in VASP, 4 runs (100 atoms): 1,758 to 3,675 s each on 16 vCPUs (AMD EPYC, Intel Xeon).", "r²SCAN+rVV10 force constants in VASP, 4 runs (100 atoms): 603 to 1,205 s each on 16 vCPUs (AMD EPYC, Intel Xeon).", "r²SCAN+rVV10 elastic constants in VASP, 6 runs (97 to 100 atoms): 1,129 to 1,944 s each on 16 vCPUs (AMD EPYC, Intel Xeon).", "HSE06 levels in VASP, 4 runs (100 atoms): 178 to 410 s each on 16 vCPUs (AMD EPYC, Intel Xeon).", "r²SCAN optical spectrum in VASP, 4 runs (100 atoms): 834 to 1,449 s each on 16 vCPUs (AMD EPYC, Intel Xeon).", "r²SCAN response to a field in VASP (again, by damped steps, as the Born charges had missed their sum rule) (100 atoms): 5,952 s on 16 vCPUs (AMD EPYC)."]}